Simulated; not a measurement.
{"property": "how strain changes a point defect's energies", "host": "orthorhombic NiSi", "formula": "NiSi", "defect": "Zn on a site of Ni", "symbol": "Zn_Ni", "method": "Plane-wave PAW DFT, in a supercell of 96 sites with 4×4×4 k-points, Methfessel–Paxton smearing of 0.2 eV and the defect's own symmetry, at 0 K and without vibrations, dispersion or spin–orbit coupling. It started on that site and was rattled and relaxed, and no other site was searched. PBEsol relaxed the atoms to 0.005 eV/Å without strain, and to 0.01 at each strain of the series. r²SCAN and RPBE each moved the atoms again, without strain. Each method has its own lattice and elastic constants, and its cutoff's middle is 390 eV in PBEsol, 570 eV in r²SCAN and 390 eV in RPBE. Each relaxed cell was searched for lower electronic states of that symmetry. A strained one starts from the unstrained structure and magnetic order, so another form may come lower under strain. Dipoles come from the stress less the perfect supercell's, averaged over the defect's own symmetry.", "known_error": "On about 4×4×4 k-points the main method (PBEsol, or RPBE in Fe, Co and Ni) missed 63 measured volumes of solutes and vacancies in elemental metals by just over 25% of their mean size on average, with every clear sign right, which narrowly fails a mark that was set beforehand. It was worst in iron and for both vacancies that were checked, whose contractions came out about twice the measured ones. No compound was checked. The series' departures from straight lines depend on the k-mesh, and are unsure.", "definitions": "Strain and stress are positive in tension. The conventional cell's a lies along x and its b in the plane of x and y, and tensors are listed as xx, yy, zz, yz, xz and xy. The elastic dipole is minus the formation energy's slope in the strain, with the atoms' chemical potentials fixed. The relaxation volume is that energy's slope in the pressure, where 1 Å³ is 6.24 meV/GPa. It's the crystal's change of volume at a fixed number of sites. An atom's listed neighbours are only its nearest, and may leave out bonds that are over about a tenth longer. Under biaxial strain the crystal is a film on the named plane with a free face, and under uniaxial stress a bar along the named direction with free sides, both by linear elasticity.", "notes": ["In this host the slopes under biaxial strain or uniaxial stress depend on the k-mesh, and are rough. In four repeats on a finer k-mesh in this host, a slope under biaxial strain or uniaxial stress moved by 12 to 43% of its record's largest."], "host_crystal": {"space_group": "Pnma", "a_b_c_Å": {"PBEsol": [5.099, 3.359, 5.511], "r²SCAN": [5.111, 3.345, 5.568], "RPBE": [5.213, 3.378, 5.667]}, "volume_per_atom_Å3": {"PBEsol": 11.8, "r²SCAN": 11.9, "RPBE": 12.48}, "bulk_modulus_GPa": {"PBEsol": 182, "r²SCAN": 179, "RPBE": 156}, "elastic_constants_in_PBEsol_GPa": {"C11": 294, "C12": 178, "C13": 100, "C22": 244, "C23": 165, "C33": 246, "C44": 119, "C55": 142, "C66": 141}}, "structure_in_PBEsol": {"point_group_within_0.04_Å": "m", "in_words": "One Zn has 6 Si at 2.38 to 2.54 Å and 4 Ni at 2.58 to 2.65 Å, and lies on a site of Ni, which in the perfect crystal has 6 neighbours at a mean 2.33 Å.", "nearest_atoms_Å": ["Zn 0.00 0.00 0.00", "Si -1.81 0.00 -1.54", "Si -1.02 -1.75 1.39", "Si -1.02 1.75 1.39", "Si 1.65 1.77 -0.52", "Si 1.65 -1.77 -0.52", "Si 0.88 0.00 2.38", "Ni 2.48 0.00 0.74", "Ni -0.12 1.67 -1.99", "Ni -0.12 -1.67 -1.99", "Ni -2.55 0.00 0.75"]}, "Bader_charges_and_volumes_in_PBEsol": "Zn +0.04 e and 11.8 Å³; the perfect host's Ni -0.57 e and 12.2 Å³; the perfect host's Si +0.57 e and 11.4 Å³", "elastic_dipole_eV": {"PBEsol": [6.9, 8.3, 4.5, 0.0, -0.7, 0.0], "r²SCAN": [7.1, 8.6, 4.6, 0.0, -0.8, 0.0], "RPBE": [6.7, 8.1, 4.3, 0.0, -0.7, 0.0]}, "relaxation_volume_Å3": {"PBEsol": 5.2, "r²SCAN": 5.6, "RPBE": 6.1}, "slopes_of_the_formation_energy": {"meV_per_%_of_biaxial_strain": {"(0 0 1)": {"PBEsol": -104, "r²SCAN": -111, "RPBE": -104}}, "meV_per_%_of_strain_under_uniaxial_stress": {"[1 0 0]": {"PBEsol": -7, "r²SCAN": -9, "RPBE": -4}}}, "agreement_of_the_methods": "Each of the defect's volumes and slopes has 3 methods. Of the 3 that aren't close to zero, they agree on every sign, and their range is a median 15% of the largest size.", "series_in_PBEsol": {"hydrostatic_pressure": {"volume_change_%": [-1.5, 0.0, 1.5], "pressure_GPa": [2.82, 0.0, -2.63], "defect": {"change_in_formation_energy_meV": [90, 0, -89], "mean_distance_from_Zn_to_its_6_nearest_Si_Å": [2.449, 2.463, 2.476]}}, "biaxial_strain_on_(0 0 1)": {"strain_%": [-2.0, -1.0, 0.0, 1.0, 2.0], "stress_GPa": [-6.68, -3.2, 0.0, 2.91, 5.59], "volume_change_per_unit_strain": 0.92, "defect": {"change_in_formation_energy_meV": [194, 102, 0, -101, -187], "mean_distance_from_Zn_to_its_6_nearest_Si_Å": [2.442, 2.452, 2.463, 2.473, 2.484]}}, "uniaxial_stress_along_[1 0 0]": {"strain_%": [-1.0, 0.0, 1.0], "stress_GPa": [-1.74, 0.0, 1.46], "volume_change_per_unit_strain": 0.32, "defect": {"change_in_formation_energy_meV": [6, 0, -11], "mean_distance_from_Zn_to_its_6_nearest_Si_Å": [2.46, 2.463, 2.465]}}}, "run_times": ["PBEsol relaxation, in the DFT code (96 atoms): 30 s on 32 vCPUs (Intel Xeon).", "PBEsol relaxation and search for lower states of the perfect supercell, in the DFT code (96 atoms): 40 s on 32 vCPUs (AMD EPYC).", "PBEsol relaxation and search for lower states, in the DFT code (96 atoms): 157 s on 32 vCPUs (AMD EPYC).", "PBEsol relaxations and searches for lower states under strain of the perfect supercell, in the DFT code, 3 runs (96 atoms): 86 to 167 s each on 32 vCPUs (AMD EPYC).", "PBEsol relaxations and searches for lower states under strain, in the DFT code, 3 runs (96 atoms): 217 to 634 s each on 32 vCPUs (AMD EPYC, Intel Xeon).", "r²SCAN relaxation and search for lower states of the perfect supercell, in the DFT code (96 atoms): 93 s on 32 vCPUs (AMD EPYC).", "r²SCAN relaxation and search for lower states, in the DFT code (96 atoms): 537 s on 32 vCPUs (Intel Xeon).", "RPBE relaxation and search for lower states of the perfect supercell, in the DFT code (96 atoms): 44 s on 32 vCPUs (AMD EPYC).", "RPBE relaxation and search for lower states, in the DFT code (96 atoms): 206 s on 32 vCPUs (AMD EPYC)."]}